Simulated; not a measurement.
{"formula": "Sr3Pd2Ag9", "space_group": "Immm", "property": "Bader charges", "method": {"name": "r²SCAN, with Bader's analysis of the density", "program": "our DFT code", "known_error": "In our tests on over 100 crystals, our DFT code's and VASP's mean charges of an element differed by 0.01 e in the median, and by about 0.3 e at most, in perchlorates, where our DFT code's match a calculation with all the electrons."}, "notes": ["Sites are numbered by element in the order of the structure's list, and are given only where an element's atoms differ by 0.05 e or more.", "A Bader charge is not an oxidation state: in a salt it's usually smaller, and in an alloy it also counts how the atoms share the space.", "Our own script averages the atoms' charges, and gives any maximum of the density on a bond between two like atoms of a non-metal or metalloid to those atoms.", "Electrons between the atoms, as in an electride, count as an atom's unless the density has a maximum there."], "structure": {"cell": {"a": 4.612, "b": 10.006, "c": 13.35}, "sites": [["Sr", "2a", 0, 0, 0], ["Sr", "4i", 0, 0, 0.3157], ["Pd", "4h", 0, 0.1973, 0.5], ["Ag", "2d", 0.5, 0, 0.5], ["Ag", "8l", 0, 0.275, 0.119], ["Ag", "8l", 0, 0.3588, 0.3263]], "relaxed_in": "r²SCAN", "starting_structure": "a calculated one from the Alexandria database"}, "values": {"mean_charges_e": {"Sr": 1.41, "Pd": -0.53, "Ag": -0.35}, "charges_of_unlike_sites_e": {"Ag1": -0.21, "Ag2": -0.3, "Ag3": -0.44}, "mean_basin_volumes_Å3": {"Sr": 19.2, "Pd": 21.7, "Ag": 23.0}}, "ground_state": {"method": "r²SCAN", "program": "our DFT code", "energy_above_hull_meV_per_atom": 46, "magnetic_order": "none"}, "run_times": {"this_property": ["Our DFT code, r²SCAN single point with Bader charges (14 atoms, 288 k-points): 13 s on 16 vCPUs (AMD EPYC)."]}}